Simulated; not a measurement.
{"formula": "Sc2Cr4Al3C3", "space_group": "C2/c", "property": "orbital make-up of the electronic states", "method": {"name": "r²SCAN, with Löwdin's projections of the states", "program": "our DFT code", "known_error": "In our tests on 61 crystals, our DFT code and VASP agreed within 0.05 eV on a centre and 1 point on a share nine times in ten, but another choice of orbitals often changes a share by 10 to 60% of itself, and typically moves a centre by 0.1 eV, or by 0.3 for an early metal's d and 0.7 for a metal's p."}, "notes": ["Our DFT code projects the states on free atoms' orbitals, made orthogonal by Löwdin's method, and our own script averages over energy, so counts and shares are approximate.", "A shell's centre is the mean energy of the middle 80% of its filled states, over all its element's atoms, and its marks are the means around their 10% and 90% points. Its count includes its share of the bonds, so a formally empty shell has one too.", "Energies are from the Fermi level, and states are counted down to −17 eV. A shell may have gaps between its marks, so its centre is a mean and needn't be a level. Weight in a distant band can pull a mark far out, and the centre too.", "Densities of states are of both spins, and are converged to about 5%, except beside narrow peaks and in dips. Those at the Fermi level are averaged over about 0.1 eV, so beside a steep edge they take in its tail.", "The rest of the states lies in shells that aren't named, such as most elements' outer s, or in no orbital, as between the atoms. Most metals' empty p shells aren't projected on, so their neighbours' counts and shares take in part of that weight.", "The d shell of Sc is wide enough to take in part of the neighbours' states, so its weight in the filled states and at the Fermi level can be too high.", "The remaining notes are on the crystal's structure and ground state.", "r²SCAN can give a metal moments that are too large, or that the real one lacks, and can choose the wrong order."], "structure": {"cell": {"a": 9.067, "b": 5.243, "c": 13.227, "beta": 103.43}, "sites": [["Sc", "8f", 0.0422, 0.0799, 0.889], ["Cr", "8f", 0.1083, 0.4057, 0.0749], ["Cr", "8f", 0.2306, 0.4213, 0.4251], ["Al", "4e", 0, 0.4258, 0.25], ["Al", "8f", 0.2456, 0.1605, 0.2508], ["C", "4c", 0.25, 0.25, 0], ["C", "8f", 0.087, 0.2614, 0.4998]], "relaxed_in": "r²SCAN", "starting_structure": "a calculated one from the Open Quantum Materials Database"}, "values": {"filled_shells": {"Sc 3d": {"electrons_per_atom": 1.8, "centre_eV": -2.49, "lower_mark_eV": null, "upper_mark_eV": -0.4}, "Cr 3d": {"electrons_per_atom": 5.1, "centre_eV": -2.43, "lower_mark_eV": -5.8, "upper_mark_eV": -0.5}, "Al 3p": {"electrons_per_atom": 2.4, "centre_eV": -3.31, "lower_mark_eV": null, "upper_mark_eV": -1.0}, "C 2p": {"electrons_per_atom": 3.3, "centre_eV": -4.04, "lower_mark_eV": -5.5, "upper_mark_eV": -2.0}}, "states_at_the_fermi_level_per_eV_per_atom": 0.3, "mean_states_per_eV_per_atom_in_ranges_from_the_fermi_level": {"−1.5 to 0 eV": 0.62, "−0.3 to 0 eV": 0.43, "0 to 0.3 eV": 0.34, "0 to 1.5 eV": 0.53}, "shares_at_the_fermi_level_percent": {"Cr 3d": 62, "Sc 3d": 14, "Al 3p": 10, "C 2p": 8, "the rest": 5}, "states_at_the_fermi_level_per_eV_per_atom_of_its_element": {"Sc 3d": 0.26, "Cr 3d": 0.56, "Al 3p": 0.13, "C 2p": 0.1}}, "ground_state": {"method": "r²SCAN", "program": "our DFT code", "energy_above_hull_meV_per_atom": 0, "magnetic_order": "antiferromagnetic"}, "notes_on_the_results": {"notes": ["Part of Sc 3d lies far down, among the s bands, which pull its lower mark down to −7.5 eV, so that isn't given as a value.", "Part of Al 3p lies far down, among the s bands, which pull its lower mark down to −7.2 eV, so that isn't given as a value.", "Within 1.5 eV of the Fermi level the density of states, per eV and atom and averaged over about 0.1 eV, is highest (0.88) at the lower end of that range. Within 1.5 eV of the Fermi level it is lowest (0.28) at +0.05 eV."]}, "run_times": {"this_property": ["Our DFT code, r²SCAN single point with density of states (24 atoms, 8×8×8 k-mesh, 15×15×15 k-mesh for the density of states, spin-polarised): 18 min on 16 vCPUs (AMD EPYC)."]}}